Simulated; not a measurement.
{"formula": "GaHf4Se8", "space_group": "R-3m", "property": "plasma frequency and Fermi velocity", "method": {"name": "r²SCAN+rVV10", "program": "The DFT code and BoltzTraP2 26.3.1", "known_error": "In our tests on 28 metals, its plasma frequencies missed the measured ones by 13% in the median and were mostly too high, most of all in the magnets Fe and FeSn, at 1.7 and 2.6 times the measured."}, "notes": ["BoltzTraP2 interpolated the bands from 515 irreducible k-points. The sums over the Fermi surface are at 300 K, without spin–orbit coupling. The plasma frequency is Drude's, unscreened. All electrons are taken to have one mean free path λ, which isn't calculated. Correlations that make electrons heavier are left out."], "structure": {"cell": {"a": 7.459, "c": 20.822}, "sites": [["Ga", "3a", 0, 0, 0], ["Hf", "3b", 0, 0, 0.5], ["Hf", "9d", 0.5, 0, 0.5], ["Se", "6c", 0, 0, 0.2424], ["Se", "18h", 0.1657, 0.8343, 0.5767]], "relaxed_in": "r²SCAN+rVV10", "starting_structure": "a calculated one from the Alexandria database"}, "values": {"plasma_frequency_eV": 2.29, "rms_fermi_velocity_1e5_m_per_s": 4.04, "resistivity_times_mean_free_path_1e-16_ohm_m2": 39.3, "lowest_plasma_frequency_eV": 0.63, "highest_plasma_frequency_eV": 2.77, "resistivity_times_mean_free_path_along_best_axis_1e-16_ohm_m2": 26.9, "resistivity_times_mean_free_path_along_worst_axis_1e-16_ohm_m2": 477}, "ground_state": {"method": "r²SCAN+rVV10", "program": "dft", "energy_above_hull_meV_per_atom": 66, "magnetic_order": "none"}, "notes_on_the_results": {"notes": ["The plasma frequency is 2.77 eV in the ab plane and 0.63 along c, with a root mean square of 2.29. On their own k-mesh, these sums have 0.32 states per eV and atom at the Fermi level.", "The resistivity times λ is 26.9 × 10⁻¹⁶ Ω m² in the ab plane and 477 along c, with a harmonic mean of 39.3."]}, "run_times": {"this_property": ["r²SCAN+rVV10 single point with band energies, 7 runs (13 atoms, 162 k-points): from 16 s (bands at 32 k-points) to 2.0 min (bands at 320 k-points) on 16 vCPUs, summing to 6.8 min.", "BoltzTraP2, band interpolation and Boltzmann transport, 4 runs (13 atoms): from 3 s (3 bands, 32 irreducible k-points) to 4 s (4 bands, 515 irreducible k-points) on 4 vCPUs (AMD EPYC), summing to 13 s.", "Together these used 1.8 vCPU-hours."]}}